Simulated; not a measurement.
{"property": "binding energies and charge levels of a defect pair", "host": "diamond", "formula": "C", "space_group": "Fd-3m", "defect": "Al on a site of C next to S on a site of C", "symbol": "Al_C–S_C", "method": "The defects' values and the gaps are calculated by DFT, and not measured. The main ones are the hybrid HSE06's, with r²SCAN's beside them where those were obtained. The program is the DFT code, a plane-wave PAW code, at 420 eV, with one mean-value k-point in each supercell. In every functional the cell is held at r²SCAN's lattice, and the host's sites and the distances between them are r²SCAN's. At each charge r²SCAN relaxed many starts in the small cell (sites, bonds made or broken, spins and random moves), and the best of those in the main cell. HSE06 then relaxed the best few at the charges that might be stable, with further starts where a carrier might settle on one atom. In the main cell the lowest states' energies add r²SCAN's change from that k-point to a 2×2×2 mesh. Charged cells have Kumagai and Oba's correction (Phys. Rev. B 89, 195205), by our own code, with the static permittivity. Band edges are the perfect crystal's in the same functional, a hybrid's from a coarse mesh plus r²SCAN's change to a fine one, and they aren't shifted to the measured gap. As a check of the size, r²SCAN's lowest structures were relaxed again in the large cell. There is no spin–orbit coupling, dispersion term or vibrational energy. Each run's spin is collinear and fixed. Open shells with no net spin were tried only on dangling bonds in a covalent crystal, or where some moments had turned over by themselves. Holes on separate anions were mostly tried only with parallel spins, so their net spin is undecided.", "known_error": "Against 60 measured levels of pairs, most of them in Si and none a deep one in an oxide, this method's HSE06 missed by 0.09 eV on average and by at most 0.42, so close levels or spins may be in the wrong order, and 14 of the 60 came out metastable or at or beyond a band's edge. Against 18 measured binding energies HSE06 missed by 0.21 eV on average and by at most 0.74, nearly always binding too strongly. Other functionals' values weren't checked against measurements. Levels in wide-gap oxides and nitrides are probably less sure, since they move with the share of exact exchange. The large cell moved about 95% of r²SCAN's levels and bindings by 0.09 eV or less, though it tends to move a layered host's further. Searching 61 defects again, with three times the random moves, found a lower state in HSE06 for 5 of them, by 0.2 to 0.5 eV, and at 7 of 183 stable charges.", "definitions": "The two parts are nearest neighbours of their kinds of site, and an interstitial lies beside its partner or on an atom beside it. A binding energy is the separate parts' energy less the pair's, so it's positive where they attract. At a fixed charge the parts share it in the cheapest way that their counted states allow, which may leave a hole (h⁺) or an electron (e⁻) to the crystal. At a given Fermi level each has its own stable charge, and electrons come and go at that level. A neutral defect is the lowest of its neutral state and its charged ones with their carriers given to the crystal, at the band's edge or self-trapped. Each charge has the lowest sites, shape and spin that were found for it, so a level may join states on unlike sites. Levels are thermodynamic. Stable charges, structures and unlabelled values are HSE06's. A level at or just beyond an edge is of a localised state, and may lie inside the real gap, above all where HSE06's is too narrow. Another functional's values are for the same charges, from its own valence band, and may lie outside its own gap. They're left out where no such state was obtained in it, or its lowest isn't counted. A state isn't counted if a carrier has over 30% of its weight spread on the far half of the atoms, so shallow, hydrogen-like levels are missing, and such a donor or acceptor shows as charged across the gap. Nor is one in which the host breaks down at an extreme charge, by joining its anions with more holes than the parts bring or by further atoms leaving their sites, though most that have a milder charge's shape do count, as do most pairs with v_O at +2. Such states weren't searched in full. A state's energy is its cell's less the perfect cell's, with its electrons exchanged at the valence band's top and no reservoir for its atoms. Its nearest atoms are in Å from its middle. An atom's moment is the spin in its share of the cell, which can be a neighbour's dangling bond's. A small v is a vacancy.", "notes_with_values_in_HSE06_unless_they_name_another_method": [], "band_gap_eV": {"HSE06": 5.3, "r2SCAN": 4.36}, "binding_energies": {"at_fixed_charge": [{"reaction": "Al_C(-1) + S_C(+2) → Al_C–S_C(+1)", "binding_eV": {"HSE06": 2.57, "r2SCAN": 2.53, "r2SCAN_in_the_large_cell": 2.58}}, {"reaction": "Al_C(-1) + S_C(+1) → Al_C–S_C(0)", "binding_eV": {"HSE06": 1.08, "r2SCAN": 1.01, "r2SCAN_in_the_large_cell": 1.08}}, {"reaction": "Al_C(-1) + S_C(0) → Al_C–S_C(-1)", "binding_eV": {"HSE06": 0.37, "r2SCAN": 0.33, "r2SCAN_in_the_large_cell": 0.38}}], "by_fermi_level_in_HSE06": [{"fermi_level": "the valence band's top", "reaction": "Al_C(+1) + S_C(+2) + 2 e⁻ → Al_C–S_C(+1)", "binding_eV": {"HSE06": 1.6}}, {"fermi_level": "mid-gap", "reaction": "Al_C(-1) + S_C(+1) → Al_C–S_C(+1) + e⁻", "binding_eV": {"HSE06": 2.38}}, {"fermi_level": "the conduction band's bottom", "reaction": "Al_C(-1) + S_C(-1) → Al_C–S_C(-1) + e⁻", "binding_eV": {"HSE06": 0.27}}], "between_neutral_defects_in_HSE06": {"binding_eV": {"HSE06": 3.96}, "with_their_carriers_in_the_crystal": []}, "further_apart_in_r2SCAN": {"charge": 1, "about": "Some pairings beyond nearest neighbours, on the nearest pair's kinds of site, each relaxed once at its spin, with no search. A negative energy means that it's bound more strongly.", "pairings": [{"sites_apart_Å": 2.52, "energy_above_the_nearest_pair_eV": {"r2SCAN": 0.33}}, {"sites_apart_Å": 2.95, "energy_above_the_nearest_pair_eV": {"r2SCAN": 0.82}}, {"sites_apart_Å": 3.56, "energy_above_the_nearest_pair_eV": {"r2SCAN": 1.12}}]}}, "stable_charges_in_HSE06": [1, 0, -1], "charge_transition_levels": [{"transition": "(+1/0)", "above_valence_band_eV": {"HSE06": 3.96, "r2SCAN": 3.41, "r2SCAN_in_the_large_cell": 3.36}, "below_conduction_band_in_HSE06_eV": 1.35}, {"transition": "(0/-1)", "above_valence_band_eV": {"HSE06": 4.48, "r2SCAN": 3.95, "r2SCAN_in_the_large_cell": 3.91}, "below_conduction_band_in_HSE06_eV": 0.83}], "parts_alone": {"Al_C": {"stable_charges_in_HSE06": [1, 0, -1], "charge_transition_levels": [{"transition": "(+1/0)", "above_valence_band_eV": {"HSE06": 0.09, "r2SCAN": -0.12, "r2SCAN_in_the_large_cell": -0.05}, "below_conduction_band_in_HSE06_eV": 5.22}, {"transition": "(0/-1)", "above_valence_band_eV": {"HSE06": 0.88, "r2SCAN": 0.57, "r2SCAN_in_the_large_cell": 0.6}, "below_conduction_band_in_HSE06_eV": 4.43}]}, "S_C": {"stable_charges_in_HSE06": [2, 1, 0, -1], "charge_transition_levels": [{"transition": "(+2/+1)", "above_valence_band_eV": {"HSE06": 2.47, "r2SCAN": 1.88, "r2SCAN_in_the_large_cell": 1.86}, "below_conduction_band_in_HSE06_eV": 2.84}, {"transition": "(+1/0)", "above_valence_band_eV": {"HSE06": 3.76, "r2SCAN": 3.28, "r2SCAN_in_the_large_cell": 3.21}, "below_conduction_band_in_HSE06_eV": 1.54}, {"transition": "(0/-1)", "above_valence_band_eV": {"HSE06": 5.21, "r2SCAN": 4.43, "r2SCAN_in_the_large_cell": 4.38}, "below_conduction_band_in_HSE06_eV": 0.09}]}}, "states": [{"method": "HSE06, with r²SCAN's change to the finer mesh in its energy", "charge": 2, "stable_for_fermi_levels_eV": null, "net_spin_μB": 1, "structure": "One Al lies 0.56 Å from a 4-fold site of C, with 6 C at 1.74 to 2.17 Å and 1 S at 2.09 Å. One S lies on a 4-fold site of C, with 3 C at 1.70 to 1.71 Å and 1 Al at 2.09 Å. Those two atoms are 2.09 Å apart. Its largest moments, in μB, are 0.28 on C.", "energy_eV": {"HSE06": -926.522}, "of_which_Kumagai_Oba_correction_eV": 1.414}, {"method": "HSE06, with r²SCAN's change to the finer mesh in its energy", "charge": 1, "stable_for_fermi_levels_eV": [0.0, 3.96], "net_spin_μB": 0, "structure": "One S lies on a 4-fold site of C, with 3 C at 1.70 Å and 1 Al at 2.07 Å. One Al lies 0.55 Å from a 4-fold site of C, with 6 C at 1.74 to 2.17 Å and 1 S at 2.07 Å. Those two atoms are 2.07 Å apart.", "energy_eV": {"HSE06": -927.265}, "of_which_Kumagai_Oba_correction_eV": 0.451, "nearest_atoms": ["S -0.60 0.60 -0.60", "Al 0.60 -0.60 0.60", "C -1.59 -0.37 -1.59", "C 0.37 1.59 -1.59", "C -1.59 1.59 0.37", "C -0.81 -1.31 1.31", "C 1.31 0.81 1.31", "C 1.31 -1.31 -0.81"]}, {"method": "HSE06, with r²SCAN's change to the finer mesh in its energy", "charge": 0, "stable_for_fermi_levels_eV": [3.96, 4.48], "net_spin_μB": 1, "structure": "One S lies on a 4-fold site of C, with 3 C at 1.72 Å and 1 Al at 2.01 Å. One Al lies 0.32 Å from a 4-fold site of C, with 6 C at 1.74 to 2.33 Å and 1 S at 2.01 Å. Those two atoms are 2.01 Å apart. Its largest moments, in μB, are 0.32 on S, 0.19 on C and 0.19 on C.", "energy_eV": {"HSE06": -923.31}, "of_which_Kumagai_Oba_correction_eV": 0, "nearest_atoms": ["S -0.56 0.56 -0.62", "Al 0.56 -0.56 0.62", "C 0.54 1.61 -1.41", "C -1.61 -0.54 -1.42", "C -1.49 1.49 0.49", "C 1.42 -1.42 -0.63", "C -0.70 -1.41 1.47", "C 1.41 0.70 1.47"]}, {"method": "HSE06, with r²SCAN's change to the finer mesh in its energy", "charge": -1, "stable_for_fermi_levels_eV": [4.48, 5.3], "net_spin_μB": 0, "structure": "One S lies 0.37 Å from a 4-fold site of C, with 3 C at 1.72 to 1.75 Å and 1 Al at 1.99 Å. One Al lies on a 4-fold site of C, with 3 C at 1.75 to 1.76 Å and 1 S at 1.99 Å. Those two atoms are 1.99 Å apart.", "energy_eV": {"HSE06": -918.834}, "of_which_Kumagai_Oba_correction_eV": 0.144, "nearest_atoms": ["S -0.53 0.53 -0.66", "Al 0.53 -0.53 0.66", "C -1.61 -0.67 -1.26", "C 0.67 1.61 -1.26", "C 1.48 -1.48 -0.46", "C -1.40 1.40 0.60", "C 1.47 0.62 1.60", "C -0.62 -1.47 1.60"]}, {"method": "HSE06, with r²SCAN's change to the finer mesh in its energy", "charge": -2, "stable_for_fermi_levels_eV": null, "net_spin_μB": 1, "structure": "One S lies 0.49 Å from a 4-fold site of C, with 4 C at 1.72 to 2.25 Å and 1 Al at 1.97 Å. One Al lies on a 4-fold site of C, with 3 C at 1.77 Å and 1 S at 1.97 Å. Those two atoms are 1.97 Å apart. Its largest moments, in μB, are 0.35 on C and 0.27 on S.", "energy_eV": {"HSE06": -912.818}, "of_which_Kumagai_Oba_correction_eV": 0.873}], "search": {"charges_tried": [-3, -2, -1, 0, 1, 2, 3], "r2SCAN_relaxations_in_the_small_cell": 280, "r2SCAN_relaxations_in_the_main_cell": 23, "HSE06_relaxations": 7}, "host_crystal": {"lattice": "relaxed in r²SCAN", "primitive_cell_Å": ["0.0000 1.7800 -1.7800", "-1.7800 -1.7800 0.0000", "0.0000 1.7800 1.7800"], "atoms_Å": ["C -1.3350 0.4450 -1.3350", "C -0.4450 1.3350 1.3350"], "static_permittivity_in_r2SCAN_xx_yy_zz": [5.8, 5.8, 5.8], "supercells": {"small": {"atoms": 96, "nearest_image_Å": 8.7}, "main": {"atoms": 216, "nearest_image_Å": 10.7, "matrix": [[-3, 0, 3], [-3, 0, -3], [-3, -6, -3]], "k_point": [0.23, -0.23, -0.25]}, "large": {"atoms": 512, "nearest_image_Å": 14.2}}}, "run_times": ["search of many r²SCAN relaxations, four at a time, in the small cell, 11 runs (96 atoms): 370 to 811 s each on 16 vCPUs (AMD EPYC).", "r²SCAN relaxation, in the main cell, 27 runs: 29 to 207 s each on 8 vCPUs (AMD EPYC, Intel Xeon).", "HSE06 band edges, in the primitive cell (2 atoms): 8 s on 32 vCPUs (AMD EPYC).", "r²SCAN band edges, in the primitive cell, 2 runs (2 atoms): 6 to 27 s each on 32 vCPUs (AMD EPYC).", "HSE06 relaxation, in the main cell, 8 runs: 4 to 24 s each on one H100.", "r²SCAN single point, in the main cell on 2×2×2 k-points, 18 runs: 36 to 79 s each on 16 vCPUs (AMD EPYC).", "r²SCAN single point, in the main cell, 5 runs: 17 to 48 s each on 8 vCPUs (AMD EPYC).", "r²SCAN relaxation, in the large cell: 44 s on 32 vCPUs (AMD EPYC).", "r²SCAN relaxation, in the large cell, 3 runs: 5 to 10 s each on one H100."]}